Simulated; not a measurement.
{"formula": "Ca2RuH6", "space_group": "Fm-3m", "property": "relaxed structure and formation energy", "method": {"name": "r²SCAN", "program": "dft", "known_error": "On compounds other than oxides and halides in our tests, it missed measured formation enthalpies by 0.06 eV per atom and volumes by 1.6% on average. Its competing phases and elements may have used one too. Put on one zero, their energies agreed within 0.13 meV per atom in nine of ten, but about one magnetic run in fifty ended in another state."}, "notes": ["A learned potential took the relaxation's first steps, and DFT finished it. No distortion of lower symmetry was looked for, except any that an order of spins or orbitals brings, so the crystal may be unstable against one.", "The hull is built from a list of measured and predicted phases of these elements, in the same method. Most of those were relaxed by a learned potential and then loosely by DFT, which in a few left the potential's cell as it was.", "In our tests the cohesive energies of 22 transition metals missed by 0.4 eV per atom on average, and a compound carries its elements' errors in proportion.", "The formation energy leaves out zero-point energy, which matters with so much hydrogen.", "The formation energy is relative to fcc Ca, hcp Ru and H₂ molecules.", "Our list of phases has no other structure of this formula, so none was compared.", "The gap in r²SCAN is typically 20 to 30% too narrow, by our tests."], "values": {"formation_energy_eV_per_atom": -0.713, "energy_above_hull_meV_per_atom": 0, "cohesive_energy_eV_per_atom": 3.43, "band_gap_eV": 2.83, "gap_is_direct": true, "least_direct_gap_eV": 2.83, "density_g_per_cm3": 3.35, "volume_Å3_per_atom": 10.31, "magnetic_order": "none", "dimensions_of_bonding": 3, "is_polar": false, "nearest_neighbours_Å": {"Ru–H": 1.7, "Ca–H": 2.54}, "neighbours": {"Ca": "12 H at 2.54 Å [CaH₁₂ cuboctahedron]", "Ru": "6 H at 1.70 Å [RuH₆ octahedron]", "H": "1 Ru at 1.70 Å and 4 Ca at 2.54 Å"}, "shortest_distances_of_other_pairs_Å": {"Ca–Ru": 3.11, "Ca–Ca": 3.59}, "lowest_mixture_of_other_formulas": [{"formula": "CaH2", "space_group": "Pnma", "share_of_atoms": 0.667, "formation_energy_eV_per_atom": -0.673, "structure_is_from": "the Materials Project"}, {"formula": "H2", "share_of_atoms": 0.222}, {"formula": "Ru", "share_of_atoms": 0.111}], "energy_above_that_mixture_meV_per_atom": -265}, "measured": ["Measured: density 3.32 g/cm³ (fluorite-type metal lattice)."], "structure": {"cell": {"a": 7.186}, "sites": [["Ca", "8c", 0.25, 0.25, 0.25], ["Ru", "4a", 0, 0, 0], ["H", "24e", 0.237, 0, 0]], "relaxed_in": "r²SCAN", "before_relaxation": {"source": "a calculated one from the Materials Project", "space_group": "Fm-3m", "cell": {"a": 7.193}, "sites": [["Ca", "8c", 0.25, 0.25, 0.25], ["Ru", "4a", 0, 0, 0], ["H", "24e", 0.2371, 0, 0]]}}, "notes_on_the_results": {"notes": ["Through its 12 H, Ca shares faces with 6 Ca and 4 Ru, and corners with 12 Ca. Through its 6 H, Ru shares faces with 8 Ca.", "The relaxed crystal is itself among the listed phases, one from the Materials Project, and the Materials Project or the COD lists a sample in its space group.", "No moments survive from a start with parallel spins.", "The band gap is direct, at X. The valence bands are as high at W, to within 0.01 eV."]}, "run_times": {"relaxation_and_ground_state": ["r²SCAN single point, 2 runs (9 atoms): 4 s (432 k-points) and 5 s (5×5×5 k-mesh, spin-polarised) on 4 vCPUs (AMD EPYC).", "r²SCAN relaxation (9 atoms, 5×5×5 k-mesh, 5 steps): 4 s on 4 vCPUs (AMD EPYC).", "r²SCAN single point with band energies, 2 runs (9 atoms, 5×5×5 k-mesh): 5 s (bands at 6 k-points) and 6 s (bands at 30 k-points) on 4 vCPUs (AMD EPYC).", "Together these used 96 vCPU-seconds."]}}